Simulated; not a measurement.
{"formula": "TiNb12In3", "space_group": "Pmmm", "property": "plasma frequency and Fermi velocity", "method": {"name": "r²SCAN", "program": "The DFT code and BoltzTraP2 26.3.1", "known_error": "In our tests on 28 metals, its plasma frequencies missed the measured ones by 13% in the median and were mostly too high, most of all in the magnets Fe and FeSn, at 1.7 and 2.6 times the measured."}, "notes": ["BoltzTraP2 interpolated the bands from 2177 irreducible k-points. The sums over the Fermi surface are at 300 K, without spin–orbit coupling. The plasma frequency is Drude's, unscreened. All electrons are taken to have one mean free path λ, which isn't calculated. Correlations that make electrons heavier are left out."], "values": {"plasma_frequency_eV": 2.81, "rms_fermi_velocity_1e5_m_per_s": 2.14, "resistivity_times_mean_free_path_1e-16_ohm_m2": 15.0, "lowest_plasma_frequency_eV": 2.73, "highest_plasma_frequency_eV": 2.87, "resistivity_times_mean_free_path_along_best_axis_1e-16_ohm_m2": 14.6, "resistivity_times_mean_free_path_along_worst_axis_1e-16_ohm_m2": 15.8}, "structure": {"cell": {"a": 5.273, "b": 5.306, "c": 10.585}, "sites": [["Ti", "1a", 0, 0, 0], ["Nb", "2k", 0.2409, 0.5, 0], ["Nb", "2l", 0.249, 0.5, 0.5], ["Nb", "2s", 0.5, 0, 0.1213], ["Nb", "2s", 0.5, 0, 0.3748], ["Nb", "4u", 0, 0.2426, 0.2455], ["In", "1c", 0, 0, 0.5], ["In", "2t", 0.5, 0.5, 0.2496]], "relaxed_in": "r²SCAN", "starting_structure": "a calculated one from the Alexandria database"}, "ground_state": {"method": "r²SCAN", "program": "dft", "energy_above_hull_meV_per_atom": 18, "magnetic_order": "none"}, "notes_on_the_results": {"notes": ["The plasma frequency is 2.87 eV along a, 2.83 along b and 2.73 along c, with a root mean square of 2.81. On their own k-mesh, these sums have 1.22 states per eV and atom at the Fermi level.", "The resistivity times λ is 14.6 × 10⁻¹⁶ Ω m² along a, 14.7 along c and 15.8 along b, with a harmonic mean of 15.0."]}, "run_times": {"this_property": ["r²SCAN single point with band energies, 11 runs (16 atoms, 144 k-points): from 15 s (bands at 60 k-points) to 64 s (bands at 726 k-points) on 16 vCPUs, summing to 7.0 min.", "BoltzTraP2, band interpolation and Boltzmann transport, 5 runs (16 atoms): from 3 s (11 bands, 60 irreducible k-points) to 30 s (12 bands, 2,177 irreducible k-points) on 4 vCPUs (AMD EPYC), summing to 45 s.", "Together these used 1.9 vCPU-hours."]}}